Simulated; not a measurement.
{"formula": "Li2SrCaCl6", "space_group": "R3", "property": "relaxed structure and formation energy", "method": {"name": "r²SCAN+rVV10", "program": "dft"}, "notes": ["A learned potential took the relaxation's first steps, and DFT finished it. No distortion of lower symmetry was looked for, except any that an order of spins or orbitals brings, so the crystal may be unstable against one.", "The hull is built from a list of measured and predicted phases of these elements, in the same method. Most of those were relaxed by a learned potential and then loosely by DFT, which in a few left the potential's cell as it was.", "A label such as Li1 counts that element's sites, in the structure's order.", "The formation energy is relative to bcc Li, fcc Sr (ferromagnetic in r²SCAN+rVV10, unlike the real metal; the moments lower that metal by about 8 meV per Sr atom), fcc Ca and Cl₂ molecules.", "Our list of phases has no other structure of this formula, so none was compared.", "The gap of a halide in r²SCAN+rVV10 is typically 25 to 35% too narrow, by our tests."], "values": {"formation_energy_eV_per_atom": -2.531, "energy_above_hull_meV_per_atom": 42, "cohesive_energy_eV_per_atom": 4.06, "band_gap_eV": 6.24, "gap_is_direct": true, "least_direct_gap_eV": 6.24, "density_g_per_cm3": 2.5, "volume_Å3_per_atom": 23.55, "magnetic_order": "none", "dimensions_of_bonding": 3, "is_polar": true, "nearest_neighbours_Å": {"Li–Cl": 2.47, "Ca–Cl": 2.73, "Sr–Cl": 2.85}, "neighbours": {"Li1": "6 Cl (3 at 2.47 and 3 at 2.70 Å) [LiCl₆ octahedron, angles 85 to 96°]", "Li2": "6 Cl (3 at 2.49 and 3 at 2.70 Å) [LiCl₆ octahedron, angles 81 to 97°]", "Sr": "6 Cl (3 at 2.85 and 3 at 2.93 Å) [SrCl₆ octahedron, angles 77 to 109°]", "Ca": "6 Cl (3 at 2.73 and 3 at 2.76 Å) [CaCl₆ octahedron, angles 79 to 105°]", "Cl1": "2 Li at 2.49 and 2.70 Å, 1 Ca at 2.73 Å and 1 Sr at 2.93 Å", "Cl2": "2 Li at 2.47 and 2.70 Å, 1 Ca at 2.76 Å and 1 Sr at 2.85 Å"}, "shortest_distances_of_other_pairs_Å": {"Li–Ca": 3.65, "Li–Sr": 3.72}, "lowest_mixture_of_other_formulas": [{"formula": "LiCl", "space_group": "Fm-3m", "share_of_atoms": 0.4, "formation_energy_eV_per_atom": -2.126, "structure_is_from": "the Materials Project"}, {"formula": "CaCl2", "space_group": "Pbca", "share_of_atoms": 0.3, "formation_energy_eV_per_atom": -2.808, "structure_is_by_analogy": true}, {"formula": "SrCl2", "space_group": "Pnma", "share_of_atoms": 0.3, "formation_energy_eV_per_atom": -2.932, "structure_is_by_analogy": true}], "energy_above_that_mixture_meV_per_atom": 42}, "structure": {"cell": {"a": 6.752, "c": 17.897}, "sites": [["Li", "3a", 0, 0, 0], ["Li", "3a", 0, 0, 0.4964], ["Sr", "3a", 0, 0, 0.2078], ["Ca", "3a", 0, 0, 0.7002], ["Cl", "9b", 0.0051, 0.3733, 0.7605], ["Cl", "9b", 0.0085, 0.6084, 0.2624]], "relaxed_in": "r²SCAN+rVV10", "before_relaxation": {"source": "a calculated one from the Alexandria database", "space_group": "R3", "cell": {"a": 6.859, "c": 18.456}, "sites": [["Li", "3a", 0, 0, 0], ["Li", "3a", 0, 0, 0.4968], ["Sr", "3a", 0, 0, 0.2078], ["Ca", "3a", 0, 0, 0.7025], ["Cl", "9b", 0.0052, 0.3655, 0.7666], ["Cl", "9b", 0.0105, 0.6193, 0.2692]]}}, "notes_on_the_results": {"notes": ["Through its 6 Cl, Li1 shares a face with 1 Sr, edges with 3 Ca, and corners with 6 Li (Li–Cl–Li 140 to 147°) and 3 Sr. Through its 6 Cl, Li2 shares a face with 1 Ca, edges with 3 Sr, and corners with 6 Li (Li–Cl–Li 140 to 147°) and 3 Ca. Through its 6 Cl, Sr shares a face with 1 Li, edges with 3 Li, and corners with 3 Li and 6 Ca. Through its 6 Cl, Ca shares a face with 1 Li, edges with 3 Li, and corners with 3 Li and 6 Sr.", "The CaCl₂ in the mixture lies 10 meV per atom below a measured form, which is in space group Pnnm (COD 1011280).", "The SrCl₂ in the mixture lies 9 meV per atom below a measured form, which is in space group Fm-3m (COD 1541509).", "No moments survive from a start with parallel spins.", "The band gap is direct, at Γ."], "on_the_method": {"known_error": "On compounds with a large volume per atom in our tests, it missed measured formation enthalpies by 0.06 eV per atom and volumes by 1.7% on average. Its competing phases and elements may have used any of our builds. Put on one zero, their energies agreed within 0.13 meV per atom in nine of ten, but about one magnetic run in fifty ended in another state."}}, "run_times": {"relaxation_and_ground_state": ["The learned potential PET-MAD, first guess at the structure, which DFT may not use (10 atoms): 15 s on 4 vCPUs (AMD EPYC).", "r²SCAN+rVV10 single point, 2 runs (10 atoms): 16 s (50 k-points, spin-polarised) and 22 s (196 k-points) on 4 vCPUs (Intel Xeon).", "r²SCAN+rVV10 relaxation (10 atoms, 50 k-points, 5 steps): 7 s on 16 vCPUs (Intel Xeon).", "r²SCAN+rVV10 single point with band energies, 2 runs (10 atoms, 50 k-points): 11 s (bands at 40 k-points) and 14 s (bands at 3 k-points) on 4 vCPUs (Intel Xeon).", "Together these used 7.1 vCPU-minutes."]}}